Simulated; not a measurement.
{"formula": "LiTaO3", "space_group": "R3c", "property": "point defect", "of": {"defect": "Mo on Li's site"}, "method": {"name": "DD-RSH-CAM supercell at one k-point, with the atoms relaxed from where r²SCAN left them after a search in PBEsol, and corrected for its size, with r²SCAN's changes of energy in a larger supercell of 190 atoms", "program": "VASP 6.6.1, with our DFT code for the band gap and the permittivities, and pydefect 0.10.1 for the correction", "known_error": "Only four levels of V to Ni in semiconductors were checked, which were 0.5 eV from measured ones on average and up to 1.2; those tests had no larger supercell, no relaxation in the hybrid and no 4d or 5d guest. This method failed a later check on impurities of many sorts, though it would have passed without the cases in Ge. It missed 6 of 24 measured levels, and we allowed at most a fifth. With each missed one put at a band edge, it was off by 19% of the gap on average, and a guess of mid-gap by 28%. That leaves out 82 more, which it hadn't settled or hadn't been run for. Of the 17 in hosts other than Ge it missed 3, and was off by 14%, against that guess's 25%."}, "notes": ["Charges from +5 to −1 were calculated, in a supercell of 80 atoms whose images lie 10.3 Å apart. There, at one mean-value k-point, away from Γ, VASP relaxed 40 defect structures with PBEsol, and then, with r²SCAN, the best at each charge that the defect held. A relaxation stops, often at its first step in the second functional, once it is predicted to gain under 4 meV more in the first or 8 meV in the second, and that gain is counted. One that runs out of steps may have up to 50 meV left. The size correction (after Kumagai and Oba) uses a static permittivity of 33 to 39 by axis.", "Each charge's spin was chosen at a k-point that splits degenerate levels, and in PBEsol unless another came close there, so a higher one may be the true one. Only the nearest neighbours are listed, so longer bonds may be left out.", "The remaining notes are on the crystal's structure and ground state.", "In a wide-gap oxide of Ti, V, Nb, Ta, Mo or W, the gap in r²SCAN is typically 0 to 15% below the measured edge of absorption, by our tests.", "With spin–orbit coupling a gap in r²SCAN is usually too narrow, so it needn't be nearer the real one than the gap without."], "caution": "Some of these results are doubtful; see the notes after them.", "structure": {"cell": {"a": 5.136, "c": 13.8}, "sites": [["Li", "6a", 0, 0, 0], ["Ta", "6a", 0, 0, 0.2168], ["O", "18b", 0.0471, 0.3437, 0.2856]], "relaxed_in": "r²SCAN", "starting_structure": "a measured one from the Crystallography Open Database"}, "values": {"host_band_gap_eV": 6.68, "stable_charges": [5, 4, 3, 2, 1, -1], "transition_levels": [{"charges": "+5/+4", "above_valence_band_eV": 2.77, "below_conduction_band_eV": 3.91}, {"charges": "+4/+3", "above_valence_band_eV": 3.22, "below_conduction_band_eV": 3.46}, {"charges": "+3/+2", "above_valence_band_eV": 3.62, "below_conduction_band_eV": 3.07}, {"charges": "+2/+1", "above_valence_band_eV": 5.26, "below_conduction_band_eV": 1.42}, {"charges": "+1/-1", "above_valence_band_eV": 5.46, "below_conduction_band_eV": 1.22}], "capture_of_a_carrier": {"charge_before": 4, "captures": "electron", "zero_phonon_line_eV": 3.46, "relaxation_energy_eV": 1.23, "mean_phonon_energy_meV": 85, "huang_rhys_factor": 14.6, "classical_barrier_to_nonradiative_capture_eV": 1.01, "emission_peak_if_radiative_eV": 2.23, "emission_width_at_300_K_eV": 0.79}}, "ground_state": {"method": "r²SCAN", "program": "our DFT code", "energy_above_hull_meV_per_atom": 0, "magnetic_order": "none"}, "notes_on_the_results": {"notes": ["VASP then relaxed the perfect cell and seven of the defect's structures in DD-RSH-CAM, on the same lattice. The perfect cell's atoms moved by up to 0.04 Å, which gained 0.32 eV, and the defect's structures were given the same moves beforehand. The valence-band top is the perfect cell's highest level, moved by r²SCAN's step from its k-point to the true top. The gap of 6.68 eV is DD-RSH-CAM's by our DFT code on r²SCAN's structure, plus the 0.10 eV by which relaxing widened it at the cell's k-point. These values leave out spin–orbit coupling, which narrows the ground state's gap by 0.13 eV. DD-RSH-CAM's share of exact exchange falls from 100% at short range to 22% at long range, which is the inverse of the crystal's electronic permittivity, and is half way between at 0.3 Å. Where a band edge is made of d levels whose shell isn't full, DD-RSH-CAM's gap can be far too wide: by 1 to 3 eV in the monoxides from MnO to NiO (Liu et al., 2020, J. Phys.: Condens. Matter 32, 015502). In our tests it is 0.7 eV too wide in TiO₂, whose shell is empty, and in LiCoO₂, whose cobalt has no moment, it is 6.5 eV where HSE06 gives 4.2.", "With r²SCAN, VASP also relaxed the states that are stable or nearly so in a larger supercell, of 190 atoms whose images lie 13.7 Å apart, and corrected them likewise. That changed their energies by +0.11 eV at +5, +0.04 eV at +4, +0.01 eV at +3, −0.01 eV at +2, −0.01 eV at +1, +0.01 eV at 0 and 0.00 eV at −1. DD-RSH-CAM wasn't run in that cell, and its energies at those charges are given the same changes.", "As the Fermi level rises through the gap, the defect's charge goes from +5 to +4, then +3, then +2, then +1, then −1. (+5/+4) lies 2.77 eV above the valence-band top and 3.91 eV below the conduction-band bottom. (+4/+3) lies 3.22 eV above the valence-band top and 3.46 eV below the conduction-band bottom. (+3/+2) lies 3.62 eV above the valence-band top and 3.07 eV below the conduction-band bottom. (+2/+1) lies 5.26 eV above the valence-band top and 1.42 eV below the conduction-band bottom. (+1/−1) lies 5.46 eV above the valence-band top and 1.22 eV below the conduction-band bottom. It takes more than one electron at once (negative U), and there the charge 0 lies 0.10 eV higher.", "Counting from the valence-band top, the study from r²SCAN's energies, in HSE06's gap of 5.4 eV, has (+5/+4) at 2.54 eV; (+4/+3) at 2.80 eV; (+3/+2) at 3.13 eV; (+2/+1) at 4.20 eV; (+1/−1) at 4.41 eV. That puts (+5/+4) 2.84 eV, (+4/+3) 2.58 eV, (+3/+2) 2.25 eV, (+2/+1) 1.19 eV and (+1/−1) 0.98 eV below HSE06's conduction-band bottom.", "At a charge of +3, with two unpaired electrons and 92% of the atoms' spin on one Mo, it has 6 O at 1.93 to 2.09 Å, where Li had 6 O at 2.06 to 2.29 Å. At a charge of +2, with three unpaired electrons and 92% of the atoms' spin on one Mo, it has 6 O at 2.10 Å, where Li had 6 O at 2.06 to 2.29 Å. At a charge of +4, with one unpaired electron and 83% of the atoms' spin on one Mo, it has 6 O at 1.78 to 2.08 Å, where Li had 6 O at 2.06 to 2.29 Å. At a charge of +1, with two unpaired electrons and 84% of the atoms' spin on one Mo, it has 6 O at 2.11 to 2.16 Å, where Li had 6 O at 2.06 to 2.29 Å, and lies 0.4 Å off the site. At a charge of +5, it has 6 O at 1.79 to 2.04 Å, where Li had 6 O at 2.06 to 2.29 Å.", "The defect's own relaxation in DD-RSH-CAM gained 0.26 eV at +5, 0.17 eV at +4, 0.10 eV at +3, 0.06 eV at +2, 0.07 eV at +1, 0.04 eV at 0 and 0.05 eV at −1.", "At a charge of +4 the defect can capture an electron from the conduction-band bottom, which frees 3.46 eV. The atoms then move, by 2.4 amu^½ Å in mass-weighted distance, and give 1.23 eV to phonons, so the emission peaks at 2.23 eV. Of that relaxation, 0.35 eV is the correction for the cell's size, mostly for the ions' polarisation beyond it. The motion and its forces are only those within the cell. By the forces that set off that motion, the phonons' mean energy is 85 meV, and so the Huang–Rhys factor is 15. That makes the band 0.76 eV wide at half its height in the cold, and 0.79 eV at 300 K. The two states' parabolas cross 1.0 eV up, which is the classical barrier to capture without light. Any error in DD-RSH-CAM's gap passes into these energies. Stiff modes rule the phonons' mean energy, so the Huang–Rhys factor is a lower bound. This isn't the light of a transition within Mo's own d or f shells, which wasn't calculated. This hybrid's light wasn't checked against measurement.", "Where Mo has a partly filled d or f shell, its levels are less sure, since its starting structures and spins come from semilocal functionals, and a hybrid too can misplace such a shell. At a charge of +5 the correction for the cell's size is 2.3 eV. It takes the charge as a point, and hasn't been tested here at so high a charge, so what rests on that state is less sure than usual.", "The functionals r²SCAN, HSE06 and DD-RSH-CAM agree that this defect can turn positive (a donor level) or negative (an acceptor level), and that it is stable at a charge of +5, +4, +3, +2, +1 and −1. A level counts here however deep it is, and needn't dope the crystal. Further charges may be stable in r²SCAN and HSE06. Of the levels that can be compared, (+5/+4) differs most: r²SCAN, HSE06 and DD-RSH-CAM put it 47%, 43% and 41% of the way up their gaps, and differ by 6% of the gap. These results aren't independent: each hybrid starts from r²SCAN's structures and spins and tries no other charge, and r²SCAN takes HSE06's band edges.", "The remaining notes are on the crystal's structure and ground state.", "Learned potentials relaxed some other structures of this formula and put them higher, and DFT didn't calculate them, so one may still be lower."]}, "run_times": {"this_property": ["Our DFT code, r²SCAN DFPT permittivity and Born charges with their ground state (10 atoms, 108 k-points, further k-points of its own for the field's response): 15 s on 4 vCPUs (AMD EPYC 7R43).", "Our DFT code, RPA@r²SCAN dielectric matrix at one q-point with its ground state (10 atoms, 4 k-points, 943 empty bands, 150 eV screening cutoff): 4 s on 16 vCPUs (AMD EPYC).", "Our DFT code, DD-RSH-CAM single point (10 atoms, 4×4×4 k-mesh): 23 s on 16 vCPUs (Intel Xeon).", "Our DFT code, DD-RSH-CAM's screened stand-in single point with band energies (10 atoms, 4×4×4 k-mesh, bands at 3 k-points): 14 s on 16 vCPUs (AMD EPYC).", "Our DFT code, r²SCAN single point (10 atoms, 108 k-points): 4 s on 4 vCPUs (Intel Xeon 6975P-C).", "Our DFT code, HSE06 single point with band energies (10 atoms, 4×4×4 k-mesh, bands at 3 k-points): 14 s on 16 vCPUs (Intel Xeon).", "Our DFT code, r²SCAN single point with band energies (10 atoms, 6×6×6 k-mesh, bands at 4 k-points): 6 s on 4 vCPUs (AMD EPYC 9R45).", "Our DFT code, r²SCAN DFPT Γ-point phonons, permittivity and Born charges with their ground state (10 atoms, 108 k-points, further k-points of its own for the field's response): 42 s on 4 vCPUs (Intel Xeon Platinum 8259CL).", "pydefect, finite-size charge corrections, 57 runs: 1 to 3 s each on 4 vCPUs (AMD EPYC), summing to 2.0 min.", "Its runs, timed or not, include those on the perfect crystal, and the semilocal search for the defect's structures."]}}